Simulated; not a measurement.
{"formula": "LaAlO3", "space_group": "R-3c", "property": "a dopant's or impurity's charge states, levels and formation energy", "of": {"defect": "interstitial Pd"}, "series": ["Guests between the atoms in LaAlO3 (R-3c)", "Pd between the atoms in different crystals"], "results": {"r²SCAN": {"method": {"name": "r²SCAN supercell at one k-point, searched from several starting structures in PBEsol, corrected for its size, and set against HSE06's band edges, with the energies of the states that are stable or nearly so from a larger supercell of 200 atoms", "program": "VASP 6.6.1 for the supercells and the alignment of the band edges, and our DFT code for the host's permittivities, gap in HSE06 and competing phases, with our own scripts for the search, the relaxations and the size correction", "known_error": "As it's run here, against 10 measured levels of interstitials (all in Si or Ge), this method was 0.08 eV off on average, or 7% of the gap (18% at worst), where guessing mid-gap is 27% off. Any that it didn't find in the gap (2) count as at its edge. That passed our mark. As it's run here, against 33 measured levels of 4d and 5d metals on a site (21 in Si or Ge), this method was 0.18 eV off on average, or 14% of the gap (35% at worst), and mostly too high, where guessing mid-gap is 26% off. Any that it didn't find in the gap (5) count as at its edge. That passed our mark. The tests of the method as it's run here weren't blind: the calculation, and our rules for which values count, were refined after results on those cases had been seen, though nothing was fitted to them. Formation energies were checked only for 8 interstitial 3d metals in Si, and were 0.43 eV (16%) from measured ones on average, and mostly too low.", "formation_energies": "They are VASP's, all lowered by 0.08 eV, which is our DFT code's difference from it on single points at a charge of +2, each with its own elements. That is because VASP's PAW files here are lighter."}, "values": {"host_band_gap_in_HSE06_eV": 5.32, "stable_charges": [2, 1, 0], "further_charges_may_be_stable": true, "transition_levels": [{"charges": "+2/+1", "above_valence_band_eV": 2.81, "below_conduction_band_eV": 2.51}, {"charges": "+1/0", "above_valence_band_eV": 3.54, "below_conduction_band_eV": 1.78}], "formation_energy_with_fermi_level_at_valence_band_top_eV": {"+4": 2.33, "+2": 1.39, "+1": 4.2, "0": 7.75}, "formation_energy_with_fermi_level_in_mid_gap_eV": 6.71, "growth_for_these_energies": {"favours_the_defect": "most", "chemical_potentials_from_elements_at_0_K_eV": {"Pd": 0.0}, "in_equilibrium_with": ["elemental Pd"]}, "unpaired_electrons": {"+2": 0, "+1": 1, "0": 0}, "capture_of_a_carrier": {"charge_before": 1, "captures": "hole", "zero_phonon_line_eV": 2.81, "relaxation_energy_eV": 1.09, "mean_phonon_energy_meV": 67, "huang_rhys_factor": 16.1, "classical_barrier_to_nonradiative_capture_eV": 0.68, "emission_peak_if_radiative_eV": 1.72, "emission_width_at_300_K_eV": 0.69}}, "bader_charges": {"method": "Bader's partition of r²SCAN's density in our DFT code, on VASP's structures and spins, in units of e. They are usually much smaller than formal charges.", "by_the_cell's_charge": {"+2": {"guest": 0.77, "nearest_neighbours": [{"element": "O", "count": 4, "mean_charge": -1.4, "in_the_perfect_crystal": -1.58}]}, "+1": {"guest": 0.48, "nearest_neighbours": [{"element": "La", "count": 2, "mean_charge": 1.99, "in_the_perfect_crystal": 2.15}, {"element": "O", "count": 4, "mean_charge": -1.47, "in_the_perfect_crystal": -1.58}]}, "0": {"guest": 0.09, "nearest_neighbours": [{"element": "La", "count": 2, "mean_charge": 1.95, "in_the_perfect_crystal": 2.15}, {"element": "O", "count": 4, "mean_charge": -1.51, "in_the_perfect_crystal": -1.58}]}}}, "second_code": {"method": "Our DFT code repeated the stable states in r²SCAN as single points on VASP's structures and spins, with its own PAW files and its own energies of the elements. It then searched each for a lower electronic state, with the spin free and the atoms held. The structures, the band edges, any change in a larger supercell and any hydrogen-like estimate are taken from the first calculation, so those aren't checked.", "levels_above_valence_band": {"(+2/+1)": {"VASP_eV": 2.81, "dft_eV": 2.79, "difference_as_percent_of_the_gap": -0.4}, "(+1/0)": {"VASP_eV": 3.54, "dft_eV": 3.51, "difference_as_percent_of_the_gap": -0.5}}, "formation_energy_from_the_elements_in_mid_gap": {"VASP_eV": 6.79, "dft_eV": 6.71, "difference_as_percent": -1.2}, "search_by_charge": {"+2": "It found no state more than 0.05 eV lower.", "+1": "It found no state more than 0.05 eV lower.", "0": "It found no state more than 0.05 eV lower."}}, "g0w0": {"method": "Our DFT code ran G₀W₀ from r²SCAN, without spin–orbit coupling, on the host's own cell, with a k-mesh of 3×3×3, and on the defect's closed shells, with the supercell's 80 sites and one k-point. A closed shell's quasiparticle gives the level with the atoms held, and our own code corrects that for the cell's size, taking its charge as a point. VASP's energy of the relaxation that follows is added where an electron leaves, and subtracted where one arrives. A level that takes several electrons at once is the mean of its steps. These levels weren't converged in the cell's size or checked against measurements, and a d or f level can depend strongly on the functional from which G₀W₀ starts.", "host's_gap_eV": 5.89, "levels": {"(+2/+1)": {"r²SCAN's_level_as_percent_of_HSE06's_gap": 53, "G₀W₀'s_level_above_its_valence_band_eV": 2.77, "as_percent_of_its_gap": 47, "steps": [{"from_charge": 2, "to_charge": 1, "G₀W₀'s_level_with_the_atoms_held_eV": 4.11, "r²SCAN's_relaxation_energy_eV": 1.28, "change_in_a_larger_supercell_eV": -0.05}]}, "(+1/0)": {"r²SCAN's_level_as_percent_of_HSE06's_gap": 67, "G₀W₀'s_level_above_its_valence_band_eV": 3.7, "as_percent_of_its_gap": 63, "steps": [{"from_charge": 0, "to_charge": 1, "G₀W₀'s_level_with_the_atoms_held_eV": 2.6, "r²SCAN's_relaxation_energy_eV": 1.26, "change_in_a_larger_supercell_eV": -0.17}]}}}}, "HSE06": {"method": {"name": "HSE06 supercell at one k-point, with the atoms relaxed from where r²SCAN left them after a search in PBEsol, and corrected for its size, with r²SCAN's changes of energy in a larger supercell of 200 atoms", "program": "Our DFT code, after the semilocal runs in VASP 6.6.1, with our own scripts for the search, the relaxations and the size correction", "known_error": "As it's run here, against 9 measured levels of interstitials (all in Si or Ge), this method was 0.13 eV off on average, or 12% of the gap (28% at worst), where guessing mid-gap is 26% off. Any that it didn't find in the gap (2) count as at its edge. That missed our pass mark, since it lacked over a fifth of the levels. It gave no value for 1 more. As it's run here, against 33 measured levels of 4d and 5d metals on a site (21 in Si or Ge), this method was 0.12 eV off on average, or 10% of the gap (32% at worst), and mostly too high, where guessing mid-gap is 26% off. Any that it didn't find in the gap (6) count as at its edge. That passed our mark. The tests of the method as it's run here weren't blind: the calculation, and our rules for which values count, were refined after results on those cases had been seen, though nothing was fitted to them."}, "values": {"host_band_gap_eV": 5.48, "stable_charges": [2, 1, 0], "further_charges_may_be_stable": true, "transition_levels": [{"charges": "+2/+1", "above_valence_band_eV": 2.73, "below_conduction_band_eV": 2.75}, {"charges": "+1/0", "above_valence_band_eV": 3.49, "below_conduction_band_eV": 1.99}], "capture_of_a_carrier": {"charge_before": 2, "captures": "electron", "zero_phonon_line_eV": 2.75, "relaxation_energy_eV": 1.41, "mean_phonon_energy_meV": 82, "huang_rhys_factor": 17.3, "classical_barrier_to_nonradiative_capture_eV": 0.32, "emission_peak_if_radiative_eV": 1.33, "emission_width_at_300_K_eV": 0.84}}}, "DD-RSH-CAM": {"method": {"name": "DD-RSH-CAM supercell at one k-point, with the atoms relaxed from where r²SCAN left them after a search in PBEsol, and corrected for its size, with r²SCAN's changes of energy in a larger supercell of 200 atoms", "program": "Our DFT code, after the semilocal runs in VASP 6.6.1, with our own scripts for the search, the relaxations and the size correction", "known_error": "As it's run here, against 9 measured levels of interstitials (all in Si or Ge), this method was 0.23 eV off on average, or 20% of the gap (54% at worst), and mostly too high, where guessing mid-gap is 26% off. Any that it didn't find in the gap (2) count as at its edge. That missed our pass mark, since it lacked over a fifth of the levels. It gave no value for 1 more. As it's run here, against 31 measured levels of 4d and 5d metals on a site (21 in Si or Ge), this method was 0.17 eV off on average, or 13% of the gap (32% at worst), and mostly too high, where guessing mid-gap is 25% off. Any that it didn't find in the gap (6) count as at its edge. That passed our mark. It gave no value for 2 more. The tests of the method as it's run here weren't blind: the calculation, and our rules for which values count, were refined after results on those cases had been seen, though nothing was fitted to them."}, "values": {"host_band_gap_eV": 6.42, "stable_charges": [2, 1, 0], "further_charges_may_be_stable": true, "transition_levels": [{"charges": "+2/+1", "above_valence_band_eV": 3.32, "below_conduction_band_eV": 3.1}, {"charges": "+1/0", "above_valence_band_eV": 4.34, "below_conduction_band_eV": 2.08}], "capture_of_a_carrier": {"charge_before": 1, "captures": "hole", "zero_phonon_line_eV": 3.32, "relaxation_energy_eV": 1.37, "mean_phonon_energy_meV": 72, "huang_rhys_factor": 19.1, "classical_barrier_to_nonradiative_capture_eV": 0.69, "emission_peak_if_radiative_eV": 1.95, "emission_width_at_300_K_eV": 0.79}}}}, "agreement": "The functionals r²SCAN, HSE06 and DD-RSH-CAM agree that this defect can turn positive (a donor level), and that it is stable at a charge of +2, +1 and 0. A level counts here however deep it is, and needn't dope the crystal. Further charges may be stable in each. Of the levels that can be compared, (+1/0) differs most: r²SCAN, HSE06 and DD-RSH-CAM put it 67%, 64% and 68% of the way up their gaps, and differ by 4% of the gap. These results aren't independent: the hybrids start from r²SCAN's structures and spins, or from each other's, and try no other charge, and r²SCAN takes HSE06's band edges.", "formation_energy_from_the_elements_in_mid_gap": {"about": "The guest comes from its element at 0 K, and any atom that it replaces returns to its own, so no compound limits their chemical potentials. The Fermi level is in the middle of HSE06's gap, and each method has its own lowest charge there. The elements have r²SCAN's structures and magnetic orders in each method, but for weak moments and moves worth under 0.05 eV, and any change that r²SCAN found in a larger supercell is added in each. Unless it's noted otherwise, the r²SCAN and rev-vdW-DF2 values are VASP's, shifted by our DFT code's difference from it on single points in r²SCAN. The HSE06 value comes from the same code and supercells as its levels, with no dispersion forces. The rev-vdW-DF2 value comes from single points in VASP on r²SCAN's structures and spins, at each charge within 0.5 eV of the lowest in r²SCAN. HSE06's and rev-vdW-DF2's formation energies haven't been checked against measurements. The charge in mid-gap is +2 in r²SCAN, +1 in HSE06, +2 in rev-vdW-DF2. HSE06's value rests on elemental Pd, and a hybrid is poorly suited to a metal with partly filled d bands.", "r²SCAN": {"program": "VASP, shifted towards our DFT code", "charge": 2, "energy_eV": 6.71}, "HSE06": {"program": "our DFT code", "charge": 1, "energy_eV": 6.52, "by_charge_with_fermi_level_at_valence_band_top_eV": {"+2": 1.05, "+1": 3.78, "0": 7.27}}, "rev-vdW-DF2": {"program": "VASP, shifted towards our DFT code", "charge": 2, "energy_eV": 6.85}, "agreement": {"on_the_sign": "they agree", "spread_eV": 0.33, "spread_as_percent_of_the_mean_size": 5}}, "explaining_quantities": {"about": "These are for the first supercell, and the charges that came out stable, except those whose energy is only an estimate. Each functional relaxes from the last one's structure, and stops once it's predicted to gain under 8 meV more (16 in r²SCAN, after its first step), so distances may be a few hundredths of an Å off its own minimum, or still the last one's. One k-point can split bonds that should be equal, by as much as 6% for a soft centre in a narrow gap, and so a splitting of that size doesn't show a real distortion. A guest's move off its site may be false too. Orbitals are Kohn–Sham ones at the supercell's one k-point, which misses the band edges, and count from that functional's own valence-band top with no correction for the cell's charge, so they aren't transition levels. The nearest atoms needn't all be bonded.", "host_band_edges_on_r²SCAN's_structure_with_the_mean_potentials_aligned": {"r²SCAN": {"valence_band_top_eV": 0.0, "conduction_band_bottom_eV": 4.39}, "HSE06": {"valence_band_top_eV": -0.78, "conduction_band_bottom_eV": 4.54}}, "host_static_permittivity_in_r²SCAN_principal_values": [26.1, 26.1, 29.2], "r²SCAN": {"moments_and_shares": "within VASP's atomic spheres", "by_charge": {"+2": {"nearest_atoms_Å": {"O": [1.98, 1.98, 1.99, 1.99]}, "largest_move_of_a_host_atom_Å": 0.62, "the_cell's_moment_μB": 0, "highest_filled_orbital": {"eV": -0.15, "percent_on_the_guest": 3}, "lowest_empty_orbital": {"eV": 2.71, "percent_on_the_guest": 54}}, "+1": {"nearest_atoms_Å": {"O": [2.09, 2.09, 2.11, 2.11], "La": [2.47, 2.48]}, "largest_move_of_a_host_atom_Å": 0.58, "the_cell's_moment_μB": 1, "moment_on_the_guest_μB": 0.59, "highest_filled_orbital": {"eV": 1.98, "percent_on_the_guest": 53}, "lowest_empty_orbital": {"eV": 3.26, "percent_on_the_guest": 61}}, "0": {"nearest_atoms_Å": {"O": [2.11, 2.14, 2.26, 2.4], "La": [2.42, 2.43], "Al": [2.63]}, "largest_move_of_a_host_atom_Å": 0.53, "the_cell's_moment_μB": 0, "highest_filled_orbital": {"eV": 2.6, "percent_on_the_guest": 63}, "lowest_empty_orbital": {"eV": 4.59, "percent_on_the_guest": 4}}}}, "HSE06": {"moments_and_shares": "Hirshfeld's and Voronoi's, in our DFT code", "by_charge": {"+2": {"nearest_atoms_Å": {"O": [1.97, 1.97, 1.97, 1.97]}, "largest_move_of_a_host_atom_Å": 0.63, "the_cell's_moment_μB": 0, "highest_filled_orbital": {"eV": -0.14, "percent_on_the_guest": 1}, "lowest_empty_orbital": {"eV": 4.19, "percent_on_the_guest": 48}}, "+1": {"nearest_atoms_Å": {"O": [2.09, 2.1, 2.1, 2.1], "La": [2.48, 2.48]}, "largest_move_of_a_host_atom_Å": 0.58, "the_cell's_moment_μB": 1, "moment_on_the_guest_μB": 0.61, "highest_filled_orbital": {"eV": 1.91, "percent_on_the_guest": 43}, "lowest_empty_orbital": {"eV": 4.74, "percent_on_the_guest": 56}}, "0": {"nearest_atoms_Å": {"O": [2.1, 2.13, 2.28, 2.38], "La": [2.43, 2.43]}, "largest_move_of_a_host_atom_Å": 0.53, "the_cell's_moment_μB": 0, "highest_filled_orbital": {"eV": 2.61, "percent_on_the_guest": 54}, "lowest_empty_orbital": {"eV": 5.67, "percent_on_the_guest": 3}}}}, "DD-RSH-CAM": {"moments_and_shares": "Hirshfeld's and Voronoi's, in our DFT code", "by_charge": {"+2": {"nearest_atoms_Å": {"O": [1.96, 1.96, 1.96, 1.96]}, "largest_move_of_a_host_atom_Å": 0.64, "the_cell's_moment_μB": 0, "highest_filled_orbital": {"eV": -0.15, "percent_on_the_guest": 0}, "lowest_empty_orbital": {"eV": 5.65, "percent_on_the_guest": 48}}, "+1": {"nearest_atoms_Å": {"O": [2.09, 2.09, 2.1, 2.1], "La": [2.49, 2.49]}, "largest_move_of_a_host_atom_Å": 0.6, "the_cell's_moment_μB": 1, "moment_on_the_guest_μB": 0.66, "highest_filled_orbital": {"eV": 1.74, "percent_on_the_guest": 38}, "lowest_empty_orbital": {"eV": 6.42, "percent_on_the_guest": 51}}, "0": {"nearest_atoms_Å": {"O": [2.12, 2.15, 2.26, 2.35], "La": [2.43, 2.44], "Al": [2.65]}, "largest_move_of_a_host_atom_Å": 0.54, "the_cell's_moment_μB": 0, "highest_filled_orbital": {"eV": 2.67, "percent_on_the_guest": 53}, "lowest_empty_orbital": {"eV": 6.68, "percent_on_the_guest": 3}}}}}, "structure": {"host": {"relaxed_in": "r²SCAN", "relaxed_by": "our DFT code", "cell": {"a": 5.369, "c": 13.111}, "sites": [["La", "6a", 0, 0, 0.25], ["Al", "6b", 0, 0, 0], ["O", "18e", 0.47, 0, 0.25]], "starting_structure": "a measured one from the Crystallography Open Database"}, "defect_in_r²SCAN": {"supercell_vectors_Å": [[-5.369, 3.1, 8.74], [-5.369, -3.1, -8.74], [0.0, -6.199, 8.74]], "the_16_nearest_atoms_from_the_guest_by_charge_Å": {"+2": [["O", -1.47, 0.77, -1.08], ["O", 1.46, -0.77, 1.08], ["O", 0.07, -1.58, -1.2], ["O", -0.08, 1.58, 1.2], ["La", 1.77, 1.05, -1.44], ["La", -1.78, -1.05, 1.44], ["Al", -1.38, -0.8, -2.24], ["Al", 1.38, 0.79, 2.24], ["Al", 1.37, -2.39, 0.01], ["Al", -1.38, 2.39, 0.0], ["O", 0.11, 2.96, -1.1], ["O", -0.11, -2.96, 1.11], ["O", -0.05, 0.15, -3.27], ["O", 0.04, -0.15, 3.27], ["O", 2.61, 1.68, 1.05], ["O", -2.61, -1.68, -1.05]], "+1": [["O", 1.55, -0.82, 1.15], ["O", -1.55, 0.82, -1.14], ["O", 0.07, -1.68, -1.26], ["O", -0.07, 1.68, 1.27], ["La", 1.74, 1.03, -1.42], ["La", -1.74, -1.03, 1.42], ["Al", -1.37, -0.79, -2.22], ["Al", 1.37, 0.79, 2.23], ["Al", -1.37, 2.37, 0.0], ["Al", 1.37, -2.37, 0.01], ["O", 0.11, 2.96, -1.1], ["O", -0.11, -2.96, 1.11], ["O", -0.04, 0.14, -3.27], ["O", -2.61, -1.68, -1.05], ["O", 0.05, -0.15, 3.27], ["O", 2.61, 1.68, 1.05]], "0": [["O", -0.14, 1.74, 1.19], ["O", 0.0, -1.66, -1.34], ["O", 1.64, -0.95, 1.23], ["O", -1.75, 0.91, -1.37], ["La", 1.61, 1.01, -1.5], ["La", -1.8, -1.0, 1.29], ["Al", 1.3, 0.78, 2.14], ["Al", 1.3, -2.36, -0.07], ["Al", -1.44, 2.34, -0.11], ["Al", -1.43, -0.76, -2.28], ["O", -0.17, -2.98, 1.01], ["O", -0.03, -0.12, 3.18], ["O", 2.55, 1.65, 0.98], ["O", 0.01, 2.99, -1.21], ["O", 2.68, -1.64, -1.19], ["O", -2.7, -1.65, -1.14]]}}}, "notes": {"on all the methods": ["Charges from +4 to 0 were calculated, in a supercell of 80 atoms whose images lie 10.7 Å apart. There, at one mean-value k-point, away from Γ, VASP relaxed 59 defect structures with PBEsol, and then, with r²SCAN, the best at each charge that the defect held. A relaxation stops, often at its first step in the second functional, once it is predicted to gain under 4 meV more in the first or 8 meV in the second (16 after its first step), and that gain is counted. One that runs out of steps may have up to 50 meV left. The size correction (after Kumagai and Oba) uses a static permittivity of 26 to 29 by axis. Of the structures in PBEsol, 36 began from random places, at charges of +2, +1 and 0, and one of these came to no usable end. Where PBEsol left other forms near the best there, the lowest few were relaxed in r²SCAN too. Last, eight in PBEsol began from the best structure of a nearby charge. That stage found no clearly lower state that is counted.", "Only its likeliest places and some random ones were calculated, so a lower one may have been missed.", "A guest that takes a host atom's site, and leaves that atom between the others, can count as this defect too, but the search often misses such forms. The values aren't compared with those of the two as separate defects, which may cost less.", "Only the nearest neighbours are listed, so longer bonds may be left out.", "Every value leaves out spin–orbit coupling, which in r²SCAN hardly changes the host's gap.", "The host was relaxed with its symmetry kept. On a coarser k-mesh that both codes took, VASP's gap with the supercell's PAW files differs from our DFT code's in HSE06 by +0.005 eV (+0.1%), and in DD-RSH-CAM by +0.012 eV (+0.2%).", "DD-RSH-CAM's share of exact exchange comes from the electronic permittivity in r²SCAN, and wasn't made self-consistent. Fitted to the screening in the random-phase approximation on r²SCAN's bands, its inverse range is 1.53 Å⁻¹.", "The search can still miss a lower structure. In 91 settled defects of a random sample, twelve further random starting structures at each charge that they held lowered the least energy at some Fermi level by over 0.1 eV in 11, in r²SCAN's first supercell. The median of those falls was 0.4 eV (17% of the gap), and the largest 1.9 eV. Counting unstable charges too, 27 of 424 states fell by over 0.1 eV. This record's values include no such further random structures.", "To scale any error here, 0.1 eV is 1.9% of this crystal's gap in HSE06. The tests and other runs of ours that the methods' notes cite mostly used earlier builds of the programs."], "on r²SCAN": ["Aligned by the mean electrostatic potential, HSE06's valence-band top lies 0.78 eV below r²SCAN's, and its conduction-band bottom 0.14 eV above r²SCAN's, whose gap is 4.39 eV with the supercell's settings. Unless it is said below, a deep level stays put while those edges move, so its depth changes by that edge's shift.", "With r²SCAN, VASP also relaxed the states that are stable or nearly so in a larger supercell, of 200 atoms whose images lie 14.2 Å apart, and corrected them likewise. That changed their energies by +0.01 eV at +2, −0.04 eV at +1 and −0.21 eV at 0. The results include those changes, while the structures and the relaxation that follows a capture are the first cell's. Any other charge takes the change of the nearest one that was repeated. Counting from the valence-band top, the first cell alone gave (+2/+1) at 2.87 eV; (+1/0) at 3.71 eV. A still larger cell might move (+1/0) by up to as much again, either way.", "At a charge of +2, it has 4 O at 1.98 Å. At a charge of +1, with one unpaired electron and 57% of the atoms' spin on one Pd, it has 4 O at 2.10 Å and 2 La at 2.47 Å. At a charge of 0, it has 4 O at 2.11 to 2.40 Å and 2 La at 2.43 Å.", "At a charge of +1 the defect can capture a hole from the valence-band top, which frees 2.81 eV. The atoms then move, by 1.5 amu^½ Å in mass-weighted distance, and give 1.09 eV to phonons, so the emission peaks at 1.72 eV. Of that relaxation, 0.33 eV is the correction for the cell's size, mostly for the ions' polarisation beyond it. The motion and its forces are only those within the cell. By the forces that set off that motion, the phonons' mean energy is 67 meV, and so the Huang–Rhys factor is 16. That makes the band 0.64 eV wide at half its height in the cold, and 0.69 eV at 300 K. The two states' parabolas cross 0.68 eV up, which is the classical barrier to capture without light. Any error in HSE06's gap passes into these energies. Stiff modes rule the phonons' mean energy, so the Huang–Rhys factor is a lower bound. This isn't the light of a transition within Pd's own d or f shells, which wasn't calculated. The hole is taken from its band's edge, though by this method it first traps itself in this crystal, by 0.36 eV, which would lower the zero-phonon line by as much. In our tests of an earlier version of this method in GaN, emission peaks were 0.15 to 0.9 eV too low, or 4 to 26% of its gap.", "Where Pd has a partly filled d or f shell, its levels are less sure, since r²SCAN misplaces such a shell. Much of the conduction-band bottom lies on La, whose 4f levels r²SCAN misplaces, so the defect's levels are less sure than usual. No run was made at a negative charge, since the search stops where PBEsol shows no level of the defect's own for more electrons, so such a state isn't ruled out.", "With the Fermi level at the valence-band top, the formation energy is 3.23 eV at a charge of +3. By these runs that charge is never stable, and in a larger cell the defect may not keep it.", "The size correction reaches 2.1 eV in the first supercell, so the energy at a charge of +4 is less sure. HSE06 often makes so wide a gap too narrow, by a few tenths of an eV or, in the widest, by over 2 eV, so levels may lie further from one edge or both than is given, and one just inside the true gap may be missed. The edges' error also passes into the formation energies of charged states, and of those with a shallow or localised carrier.", "The chemical potentials rest on energies at 0 K in r²SCAN, by our DFT code, of the elements, the host and any competing phases, each relaxed within its symmetry and searched for lower magnetic states in small cells. Those phases were picked from lists of known and predicted crystals by earlier calculations and learned potentials' estimates, so one may have been missed. Unmeasured cells that seem to be only the host with a little of the guest weren't counted."], "on HSE06": ["Our DFT code then relaxed the perfect cell and five of the defect's structures in HSE06, on the same lattice. The perfect cell's atoms moved by up to 0.03 Å, which gained 0.03 eV, and the defect's structures were given the same moves beforehand. The valence-band top and the gap of 5.48 eV are HSE06's by our DFT code for the crystal's own cell, whose atoms were relaxed likewise, but on a k-mesh and with its symmetry kept. That widened the gap by 0.16 eV.", "At each structure's end our DFT code searched for a lower electronic state, with the net spin free. The atoms were held in that search, so it can miss a state that is lower only once they have moved. For the states that count it found none more than 0.03 eV lower.", "With r²SCAN, VASP also relaxed the states that are stable or nearly so in a larger supercell, of 200 atoms whose images lie 14.2 Å apart, and corrected them likewise. That changed their energies by +0.01 eV at +2, −0.04 eV at +1 and −0.21 eV at 0. HSE06 wasn't run in that cell, and its energies at those charges are given the same changes. A still larger cell might move a level by up to as much again, either way. Any other charge takes the change of the nearest one that was repeated.", "As the Fermi level rises through the gap, the defect's charge goes from +2 to +1, then 0. (+2/+1) lies 2.73 eV above the valence-band top and 2.75 eV below the conduction-band bottom. (+1/0) lies 3.49 eV above the valence-band top and 1.99 eV below the conduction-band bottom. No negative state was found to be stable in the gap.", "Counting from the valence-band top, the study from r²SCAN's energies, in HSE06's gap of 5.32 eV on r²SCAN's structure, has (+2/+1) at 2.81 eV; (+1/0) at 3.54 eV.", "At a charge of +2, it has 4 O at 1.97 Å. At a charge of +1, with one unpaired electron and 58% of the atoms' spin on one Pd, it has 4 O at 2.10 Å and 2 La at 2.48 Å. At a charge of 0, it has 4 O at 2.10 to 2.38 Å and 2 La at 2.43 Å.", "The defect's own relaxation in HSE06 gained 0.08 eV at +4, 0.06 eV at +3, 0.03 eV at +2, 0.02 eV at +1 and 0.02 eV at 0.", "At a charge of +2 the defect can capture an electron from the conduction-band bottom, which frees 2.75 eV. The atoms then move, by 1.5 amu^½ Å in mass-weighted distance, and give 1.41 eV to phonons, so the emission peaks at 1.33 eV. Of that relaxation, 0.41 eV is the correction for the cell's size, mostly for the ions' polarisation beyond it. The motion and its forces are only those within the cell. By the forces that set off that motion, the phonons' mean energy is 82 meV, and so the Huang–Rhys factor is 17. That makes the band 0.80 eV wide at half its height in the cold, and 0.84 eV at 300 K. The two states' parabolas cross 0.32 eV up, which is the classical barrier to capture without light. Any error in HSE06's gap passes into these energies. Stiff modes rule the phonons' mean energy, so the Huang–Rhys factor is a lower bound. This isn't the light of a transition within Pd's own d or f shells, which wasn't calculated. This hybrid's light, as it's calculated here, wasn't checked against measurement.", "Where Pd has a partly filled d or f shell, its levels are less sure, since its starting structures and spins come from semilocal functionals, and a hybrid too can misplace such a shell. Much of the conduction-band bottom lies on La, whose 4f levels r²SCAN misplaces, so the defect's levels are less sure than usual. No run was made at a negative charge, since the search stops where PBEsol shows no level of the defect's own for more electrons, so such a state isn't ruled out.", "HSE06 often makes so wide a gap too narrow, by a few tenths of an eV or, in the widest, by over 2 eV, so levels may lie further from one edge or both than is given, and one just inside the true gap may be missed."], "on DD-RSH-CAM": ["Our DFT code then relaxed the perfect cell and five of the defect's structures in DD-RSH-CAM, on the same lattice. The perfect cell's atoms moved by up to 0.02 Å, which gained 0.02 eV, and the defect's structures were given the same moves beforehand. The valence-band top and the gap of 6.42 eV are DD-RSH-CAM's by our DFT code for the crystal's own cell, whose atoms were relaxed likewise, but on a k-mesh and with its symmetry kept. That widened the gap by 0.10 eV. DD-RSH-CAM's share of exact exchange falls from 100% at short range to 23% at long range, which is the inverse of the crystal's electronic permittivity, and is half way between at 0.3 Å.", "At each structure's end our DFT code searched for a lower electronic state, with the net spin free. The atoms were held in that search, so it can miss a state that is lower only once they have moved. For the states that count it found none more than 0.03 eV lower.", "With r²SCAN, VASP also relaxed the states that are stable or nearly so in a larger supercell, of 200 atoms whose images lie 14.2 Å apart, and corrected them likewise. That changed their energies by +0.01 eV at +2, −0.04 eV at +1 and −0.21 eV at 0. DD-RSH-CAM wasn't run in that cell, and its energies at those charges are given the same changes. A still larger cell might move a level by up to as much again, either way. Any other charge takes the change of the nearest one that was repeated.", "As the Fermi level rises through the gap, the defect's charge goes from +2 to +1, then 0. (+2/+1) lies 3.32 eV above the valence-band top and 3.10 eV below the conduction-band bottom. (+1/0) lies 4.34 eV above the valence-band top and 2.08 eV below the conduction-band bottom. No negative state was found to be stable in the gap.", "Counting from the valence-band top, the study from r²SCAN's energies, in HSE06's gap of 5.3 eV, has (+2/+1) at 2.81 eV; (+1/0) at 3.54 eV. That puts (+2/+1) 2.51 eV and (+1/0) 1.78 eV below HSE06's conduction-band bottom.", "At a charge of +2, it has 4 O at 1.96 Å. At a charge of +1, with one unpaired electron and 61% of the atoms' spin on one Pd, it has 4 O at 2.09 Å and 2 La at 2.49 Å. At a charge of 0, it has 4 O at 2.12 to 2.35 Å and 2 La at 2.43 Å.", "At a charge of +4 it can rearrange, but the best such structure that was found misses being stable by 0.07 eV where it comes nearest: it has 5 O at 1.80 to 1.97 Å, and one La atom has moved 0.8 Å away from it.", "The defect's own relaxation in DD-RSH-CAM gained 0.16 eV at +4, 0.11 eV at +3, 0.05 eV at +2, 0.03 eV at +1 and 0.03 eV at 0.", "At a charge of +1 the defect can capture a hole from the valence-band top, which frees 3.32 eV. The atoms then move, by 1.6 amu^½ Å in mass-weighted distance, and give 1.37 eV to phonons, so the emission peaks at 1.95 eV. Of that relaxation, 0.36 eV is the correction for the cell's size, mostly for the ions' polarisation beyond it. The motion and its forces are only those within the cell. By the forces that set off that motion, the phonons' mean energy is 72 meV, and so the Huang–Rhys factor is 19. That makes the band 0.74 eV wide at half its height in the cold, and 0.79 eV at 300 K. The two states' parabolas cross 0.69 eV up, which is the classical barrier to capture without light. Any error in DD-RSH-CAM's gap passes into these energies. Stiff modes rule the phonons' mean energy, so the Huang–Rhys factor is a lower bound. This isn't the light of a transition within Pd's own d or f shells, which wasn't calculated. This hybrid's light, as it's calculated here, wasn't checked against measurement.", "Where Pd has a partly filled d or f shell, its levels are less sure, since its starting structures and spins come from semilocal functionals, and a hybrid too can misplace such a shell. Much of the conduction-band bottom lies on La, whose 4f levels r²SCAN misplaces, so the defect's levels are less sure than usual. No run was made at a negative charge, since the search stops where PBEsol shows no level of the defect's own for more electrons, so such a state isn't ruled out.", "In our tests on oxides of Zn, Cd or main-group metals, DD-RSH-CAM's gap was usually wider than the measured one, in nine of them by 0.7 eV on average. So this gap may be too wide, and levels may lie nearer one edge or both than is given."]}, "run_times": ["HSE06 single point, with a search for lower states, in our DFT code, 2 runs (80 to 81 atoms): 240 to 312 s each on 8 vCPUs (AMD EPYC).", "HSE06 relaxation, with a search for lower states, in our DFT code, 6 runs (80 to 81 atoms): 300 to 1,153 s each on 8 vCPUs (AMD EPYC).", "HSE06 band edges of the host in our DFT code (10 atoms): 9 s on 16 vCPUs (AMD EPYC).", "HSE06 relaxation of the host's own cell in our DFT code (10 atoms): 35 s on 8 vCPUs (Intel Xeon).", "HSE06 band edges of the host in our DFT code (10 atoms): 36 s on 8 vCPUs (Intel Xeon).", "DD-RSH-CAM single point, with a search for lower states, in our DFT code, 2 runs (80 to 81 atoms): 349 to 900 s each on 8 vCPUs (AMD EPYC, Intel Xeon).", "DD-RSH-CAM relaxation, with a search for lower states, in our DFT code, 6 runs (80 to 81 atoms): 354 to 2,200 s each on 8 vCPUs (AMD EPYC, Intel Xeon).", "DD-RSH-CAM band edges of the host in our DFT code (10 atoms): 19 s on 16 vCPUs (AMD EPYC).", "DD-RSH-CAM relaxation of the host's own cell in our DFT code (10 atoms): 54 s on 8 vCPUs (Intel Xeon).", "DD-RSH-CAM band edges of the host in our DFT code (10 atoms): 38 s on 8 vCPUs (AMD EPYC).", "HSE06 single point of a reference in our DFT code (1 atoms): 21 s on 8 vCPUs (AMD EPYC).", "r²SCAN single point, with a search for lower states, in our DFT code, 4 runs (80 to 81 atoms): 42 to 104 s each on 8 vCPUs (AMD EPYC).", "r²SCAN single point of a reference in our DFT code (1 atoms): 3 s on 8 vCPUs (AMD EPYC).", "G₀W₀ of the host in our DFT code (10 atoms): 23 s on 16 vCPUs (Intel Xeon).", "G₀W₀ of a doped supercell in our DFT code, 2 runs (81 atoms): 93 to 262 s each on 16 vCPUs (AMD EPYC, Intel Xeon)."]}